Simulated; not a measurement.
{"formula": "Co2Ge", "space_group": "Pnma", "property": "orbital make-up of the electronic states", "method": {"name": "r²SCAN, with Löwdin's projections of the states", "program": "our DFT code", "known_error": "In our tests on 61 crystals, our DFT code and VASP agreed within 0.05 eV on a centre and 1 point on a share nine times in ten, but another choice of orbitals often changes a share by 10 to 60% of itself, and typically moves a centre by 0.1 eV, or by 0.3 for an early metal's d and 0.7 for a metal's p."}, "notes": ["Our DFT code projects the states on free atoms' orbitals, made orthogonal by Löwdin's method, and our own script averages over energy, so counts and shares are approximate.", "A shell's centre is the mean energy of the middle 80% of its filled states, over all its element's atoms, and its marks are the means around their 10% and 90% points. Its count includes its share of the bonds, so a formally empty shell has one too.", "Energies are from the Fermi level, and states are counted down to −12 eV, or −17 for Ge 4s and Ge 4p. A shell may have gaps between its marks, so its centre is a mean and needn't be a level. Weight in a distant band can pull a mark far out, and the centre too.", "Densities of states are of both spins, and are converged to about 5%, except beside narrow peaks and in dips. Those at the Fermi level are averaged over about 0.1 eV, so beside a steep edge they take in its tail.", "The rest of the states lies in shells that aren't named, such as most elements' outer s, or in no orbital, as between the atoms. Most metals' empty p shells aren't projected on, so their neighbours' counts and shares take in part of that weight.", "The remaining notes are on the crystal's structure and ground state.", "r²SCAN puts the magnetic metals Cr, Fe and Co too low in energy beside many of their compounds, so one that has been made can seem unstable, most of all where that element is among its competing phases.", "r²SCAN can give a metal moments that are too large, or that the real one lacks, and can choose the wrong order."], "structure": {"cell": {"a": 4.988, "b": 3.819, "c": 7.144}, "sites": [["Co", "4c", 0.0365, 0.25, 0.2236], ["Co", "4c", 0.1743, 0.25, 0.5624], ["Ge", "4c", 0.2033, 0.25, 0.8954]], "relaxed_in": "r²SCAN", "starting_structure": "a calculated one from the Materials Project"}, "values": {"filled_shells": {"Co 3d": {"electrons_per_atom": 8.0, "centre_eV": -1.94, "lower_mark_eV": -4.2, "upper_mark_eV": -0.5}, "Ge 4s": {"electrons_per_atom": 1.4, "centre_eV": -9.95, "lower_mark_eV": -11.9, "upper_mark_eV": -5.4}, "Ge 4p": {"electrons_per_atom": 3.1, "centre_eV": -4.67, "lower_mark_eV": -7.6, "upper_mark_eV": -2.0}}, "states_at_the_fermi_level_per_eV_per_atom": 0.58, "mean_states_per_eV_per_atom_in_ranges_from_the_fermi_level": {"−1.5 to 0 eV": 1.63, "−0.3 to 0 eV": 0.82, "0 to 0.3 eV": 0.52, "0 to 1.5 eV": 0.56}, "shares_at_the_fermi_level_percent": {"Co 3d": 85, "Ge 4p": 8, "Ge 4s": 1, "the rest": 5}, "states_at_the_fermi_level_per_eV_per_atom_of_its_element": {"Co 3d": 0.74, "Ge 4s": 0.023, "Ge 4p": 0.14}}, "ground_state": {"method": "r²SCAN", "program": "our DFT code", "energy_above_hull_meV_per_atom": 81, "magnetic_order": "ferromagnetic"}, "notes_on_the_results": {"notes": ["Within 1.5 eV of the Fermi level the density of states, per eV and atom and averaged over about 0.1 eV, is highest (2.13) at −1.40 eV. It stays above half of that from −2.28 to −0.28 eV. Within 1.5 eV of the Fermi level it is lowest (0.40) at +0.75 eV."]}, "run_times": {"this_property": ["Our DFT code, r²SCAN single point with density of states (12 atoms, 315 k-points, 1,989-point k-mesh for the density of states, spin-polarised): 2.5 min on 16 vCPUs (Intel Xeon)."]}}